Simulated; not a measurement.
{"formula": "CaZrIrO6", "space_group": "P-31c", "property": "electric field gradients and quadrupole couplings", "method": {"name": "r²SCAN", "program": "dft", "known_error": "These runs use the DFT code's usual PAW data, as the ground state did."}, "notes": ["The gradients are for atoms at rest. Vzz is the tensor's principal value of largest size. A coupling is the size of eQVzz/h, for the isotope's tabulated quadrupole moment Q (Stone, IAEA, INDC(NDS)-0833, 2021).", "Spin–orbit coupling is left out, which can move the gradients at and beside Ir. In our tests it moved some heavy elements' by next to nothing, and Bi's in Bi₂Se₃ by over half.", "The gradients are those of the magnetic state, whose order, uneven filling of the orbitals or slight distortion can give a site a gradient or an asymmetry that the structure's symmetry forbids. Where it makes a site's atoms differ, the largest is given. An NQR line leaves out the hyperfine field of that order, which would split it.", "The gradient at Ir depends on how its open d shell is filled, which spin–orbit coupling, left out here, can change. In our tests on four salts of Fe with nearly degenerate d orbitals, the splittings were mostly 1.6 to 3 times too large.", "The remaining notes are on the crystal's structure and ground state.", "With spin–orbit coupling a gap in r²SCAN is usually too narrow, so it needn't be nearer the real one than the gap without.", "The magnetic orders were compared without spin–orbit coupling, which is strong on Ir, and can change which is lowest.", "r²SCAN can choose the wrong magnetic order, or give one to a crystal that really has none."], "caution": "The crystal's structure or ground state is in some doubt; see the notes after the results.", "structure": {"cell": {"a": 5.322, "c": 9.85}, "sites": [["Ca", "2b", 0, 0, 0], ["Zr", "2c", "1/3", "2/3", 0.25], ["Ir", "2d", "2/3", "1/3", 0.25], ["O", "12i", 0.0233, 0.3744, 0.6409]], "relaxed_in": "r²SCAN", "starting_structure": "a calculated one from the Alexandria database"}, "values": {"sites": {"Ca": {"Vzz_1e21_V_per_m2": -0.43, "asymmetry": 0.22, "isotope": "43Ca", "quadrupole_coupling_size_MHz": 0.423, "highest_NQR_line_MHz": 0.09}, "Zr": {"Vzz_1e21_V_per_m2": 6.34, "asymmetry": 0.02, "isotope": "91Zr", "quadrupole_coupling_size_MHz": 27.0, "highest_NQR_line_MHz": 8.09}, "Ir": {"Vzz_1e21_V_per_m2": 0.72, "asymmetry": 0.26, "Vzz_axis": "at 54° to its shortest bond (to O)", "isotope": "191Ir", "quadrupole_coupling_size_MHz": 14.3, "highest_NQR_line_MHz": 7.22}, "O": {"Vzz_1e21_V_per_m2": 7.43, "asymmetry": 0.16, "isotope": "17O", "quadrupole_coupling_size_MHz": 4.6, "highest_NQR_line_MHz": 1.37}}}, "ground_state": {"method": "r²SCAN", "program": "dft", "energy_above_hull_meV_per_atom": 75, "magnetic_order": "antiferromagnetic", "kind_of_order_is_decided_in_this_method": null}, "notes_on_the_results": {"notes": ["By Löwdin's projections in the DFT code, Ir's d orbitals hold 6.53 electrons, and dxy + dx²−y² − (dxz + dyz)/2 − dz² is −0.03, with z along the axis of Vzz. These counts move charge from anions to cations, so they compare only between sites with like neighbours, and to about 0.03 electron. A positive imbalance makes Vzz more positive, but uneven p orbitals, which aren't counted, often outweigh it.", "The gradient at Ir is less sure than the known error says.", "The remaining notes are on the crystal's structure and ground state.", "The magnetic order is undecided, since the states that were compared may fill their orbitals differently.", "The ground state's band edges weren't searched for again with spin–orbit coupling, so its gap with that may be too wide.", "Without a U, the gap in r²SCAN of a compound with moments on an open d shell can be several times too narrow.", "We don't give a verdict on whether the magnetic order is decided, which is in doubt."]}, "run_times": {"this_property": ["r²SCAN single point with electric field gradients (36 atoms, 90 k-points, spin-polarised): 27 s on 16 vCPUs (Intel Xeon).", "r²SCAN single point (36 atoms, 90 k-points, spin-polarised): 44 s on 16 vCPUs (AMD EPYC).", "Together these used 19 vCPU-minutes."]}}